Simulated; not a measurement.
{"material": "AlN with Ca on 8.33% of the cation sites and Hf on 8.33% of the cation sites, as a (0001) film at +3% biaxial strain", "series": ["AlN with 4 X on cation sites and 4 Hf on cation sites, in a cell of 48 formula units, as a film at +3% strain: the element X changes", "AlN with 4 Ca on cation sites and 4 X on cation sites, in a cell of 48 formula units, as a film at +3% strain: the element X changes", "AlN with 4 Ca on cation sites and 4 Hf on cation sites, in a cell of 48 formula units, as a film: the strain changes", "AlN with n Ca on cation sites and n Hf on cation sites, in a cell of 48 formula units, as a film at +3% strain: the number n changes"], "method": "Plane-wave PAW DFT in our DFT code, with static nuclei, in a neutral periodic cell of 48 formula units, Al40Ca4Hf4N48. Structures were searched with the learned potential PET-MAD, which also proposed the steps, and relaxed on r²SCAN+rVV10's forces at the k-point (¼, ¼, ¼). Values in r²SCAN, PBEsol and LDA are each relaxed again in that functional, on its own lattice, and HSE06's are single points on the r²SCAN+rVV10 structures. Energies, gaps and charges are taken on four k-points that include Γ, after a search for lower electronic states, which also tries spin in the main method, and in the others if the gap is narrow. A gap is between the last filled and the first empty level there, a defect's included. The smooth cutoff is centred at 570 eV, or 510 eV in HSE06. The film is a bulk cell with no surfaces, whose plane is held at this strain from the same composition's stress-free wurtzite phase (positive is tensile). Its height is free. The cations are in one fixed quasi-random arrangement. Coordinations are Hoppe's effective ones, with their weighted bond lengths. The dopants' and vacancies' sites aren't searched again in the reversed state, so it can differ in energy. Uniform reversal is a climbing elastic band on which the columns of atoms along c are held in step. The atoms are otherwise free. A barrier is its top over the starting state. That top wasn't tested for a second unstable direction, so a lower way may lie beside it. The polarisation is half the charge that a reversal moves along c, by Berry phases. Those phases, and the images' and the reversed state's energies, are at (¼, ¼, ¼). The steepest slope is the field along c at which the band's own path would run downhill throughout. Nothing is relaxed in a field, so it only estimates the intrinsic coercive field. Real films switch by nuclei and moving walls, at lower fields. The free path holds no atoms, and its barrier depends on the cell's size. It was searched with PET-MAD, on which its way between the saddles rests. The other methods have only the saddle that is highest in the main one.", "known_errors": ["The checks against measurements give mean differences, for r²SCAN+rVV10 unless another method is named. Our marks were set beforehand. A value's is in brackets, and changes between compositions or stresses have to be within 50% of their size, with 80% going the right way.", "The polarisation, against the remanent one of AlScN, AlBN, AlYN, AlGdN, GaScN and ZnMgO films: 7% off on 15 values (mark 10%); the changes are 37% off; 6 of 6 go the right way. This met our marks.", "The steepest slope of a uniform reversal's energy against its polarisation, in stress-free cells, against alloy films' coercive fields: 4.0 times as large on 9 values (mark 50%). This missed our marks. In clamped AlScN it's 6 times. Films switch by nuclei and moving walls.", "That slope's relative changes, against those of coercive fields: the changes are 39% off; 12 of 14 go the right way. This met our marks.", "Barriers have no measured values. Other dopants weren't checked, nor the effects of vacancies.", "VASP's r²SCAN+rVV10 differs by 1% on 6 barriers (of 228 meV per formula unit on average).", "In undoped crystals, on 24 barriers (of 409 meV per formula unit on average), the differences from the RPA are 3% for r²SCAN+rVV10, 4% for r²SCAN, 8% for PBEsol, 4% for LDA and 2% for HSE06.", "The free path is searched twice, the second time harder, and the lower sound one is kept. ", "Our DFT code warns that the Berry phases' mesh is coarse, but 2×2×4 k-points changed 7 polarisations by 0.2% at most.", "Another quasi-random arrangement of the dopants changed 12 uniform barriers by 4% on average, and 19 meV per formula unit at most."], "starting_state": {"r²SCAN+rVV10": {"a_A": 3.299, "c_A": 4.911, "c_over_a": 1.488, "mean_u": 0.3984, "least_and_most_buckling_of_a_column_A": [0.17, 0.6], "volume_per_cation_site_A3": 23.14, "by_element": {"Al": {"coordination": 3.9, "bond_A": 1.925, "bader_charge_e": 2.49}, "Ca": {"coordination": 4.2, "bond_A": 2.29, "bader_charge_e": 1.45}, "Hf": {"coordination": 4.2, "bond_A": 2.078, "bader_charge_e": 2.35}, "N": {"coordination": 3.7, "bond_A": 1.943, "bader_charge_e": -2.39}}, "mean_stress_in_the_plane_GPa": 9.9}, "gap_eV": {"r²SCAN+rVV10": 2.92, "HSE06": 3.73}}, "uniform_reversal": {"by the layered hexagonal structure": {"motion": "Each buckled layer flattens, and buckles the other way.", "barrier_meV_per_formula_unit": {"r²SCAN+rVV10": 179.5, "r²SCAN": 187.8, "PBEsol": 143.4, "LDA": 139.9, "HSE06": 181.1}, "polarisation_uC_per_cm2": {"r²SCAN+rVV10": 105.8, "r²SCAN": 106.3, "PBEsol": 103.4, "LDA": 104.2}, "steepest_slope_as_a_field_there_and_back_MV_per_cm": {"r²SCAN+rVV10": [19.1, 18.5], "r²SCAN": [19.8, 19.1], "PBEsol": [15.8, 15.2], "LDA": [15.7, 15.3]}, "reversed_state's_energy_meV_per_formula_unit": {"r²SCAN+rVV10": 10.1, "r²SCAN": 10.4, "PBEsol": 9.4, "LDA": 8.9}, "r²SCAN+rVV10": {"anions'_mean_travel_against_the_cations_A": 0.99, "effective_charge_of_an_anion_over_that_travel_e": -3.09, "images": {"charge_switched_uC_per_cm2": [0.0, 7.5, 17.2, 30.3, 49.3, 75.6, 107.3, 134.3, 159.9, 179.4, 193.2, 203.5, 211.6], "energy_meV_per_formula_unit": [0.0, 9.2, 33.5, 69.4, 115.5, 160.0, 179.4, 165.2, 126.0, 81.5, 44.8, 19.6, 10.1], "largest_force_left_eV_per_A": 0.04}}, "top": {"r²SCAN+rVV10": {"a_A": 3.299, "c_A": 4.392, "c_over_a": 1.331, "mean_u": 0.5008, "least_and_most_buckling_of_a_column_A": [-0.01, 0.03], "volume_per_cation_site_A3": 20.7, "by_element": {"Al": {"coordination": 4.0, "bond_A": 1.911, "bader_charge_e": 2.51}, "Ca": {"coordination": 4.8, "bond_A": 2.2, "bader_charge_e": 1.37}, "Hf": {"coordination": 4.7, "bond_A": 2.064, "bader_charge_e": 2.35}, "N": {"coordination": 3.9, "bond_A": 1.932, "bader_charge_e": -2.41}}, "mean_stress_in_the_plane_GPa": -10.7}, "gap_eV": {"r²SCAN+rVV10": 2.25, "HSE06": 3.0}}}}, "lowest_free_path_found": {"search": "PET-MAD relaxed 10 paths, towards 1 reversed state. The one that was kept, by its r²SCAN+rVV10 top, began as the route by the layered hexagonal structure, taken by single columns. It has 17 high summits in PET-MAD, of which r²SCAN+rVV10 refined 1.", "barrier_meV_per_formula_unit": {"r²SCAN+rVV10": 60.4, "r²SCAN": 58.5, "PBEsol": 56.8, "LDA": 58.6, "HSE06": 57.8}, "r²SCAN+rVV10": {"barrier_eV_per_cell": 2.9, "barrier_over_the_lowest_uniform_one": 0.34, "columns_at_the_top": {"under a fifth of the way": 7, "on their way": 2, "over four fifths of the way": 15}}, "top": {"r²SCAN+rVV10": {"a_A": 3.299, "c_A": 4.922, "c_over_a": 1.492, "mean_u": 0.5332, "least_and_most_buckling_of_a_column_A": [-0.61, 0.58], "volume_per_cation_site_A3": 23.2, "by_element": {"Al": {"coordination": 3.9, "bond_A": 1.917, "bader_charge_e": 2.49}, "Ca": {"coordination": 4.2, "bond_A": 2.287, "bader_charge_e": 1.45}, "Hf": {"coordination": 4.1, "bond_A": 2.079, "bader_charge_e": 2.36}, "N": {"coordination": 3.7, "bond_A": 1.936, "bader_charge_e": -2.39}}, "mean_stress_in_the_plane_GPa": 7.9}, "gap_eV": {"r²SCAN+rVV10": 3.02, "HSE06": 3.82}}}, "changes": {"from": "AlN with Ca on 8.33% of the cation sites and Hf on 8.33% of the cation sites, as a (0001) film at 0% biaxial strain", "the barrier to uniform reversal by the layered hexagonal structure, in meV per formula unit": {"r²SCAN+rVV10": -184.8, "r²SCAN": -181.9, "PBEsol": -178.5, "LDA": -185.6, "HSE06": -181.9, "methods_agree_on_the_sign": "yes"}, "the barrier on the lowest free path found, in meV per formula unit": {"r²SCAN+rVV10": -13.7, "r²SCAN": -12.4, "PBEsol": -14.3, "LDA": -15.4, "HSE06": -12.6, "methods_agree_on_the_sign": "yes"}, "the polarisation that reverses by the layered hexagonal structure, in μC/cm²": {"r²SCAN+rVV10": -16.9, "r²SCAN": -16.3, "PBEsol": -18.1, "LDA": -19.0, "methods_agree_on_the_sign": "yes"}}, "r²SCAN+rVV10_structure_at_the_top_by_the_layered_hexagonal_structure": {"cell_A": [[9.897, 0.0, 0.0], [0.0, 11.428, 0.0], [0.0, 0.0, 8.783]], "fractional_positions": {"Al": "0.0023 0.0003 0.9748; 0.1623 0.2453 0.9759; 0.9986 0.1631 0.2221; 0.1622 0.4103 0.2126; 0.9946 0.0002 0.4735; 0.1569 0.2488 0.4716; 0.9973 0.1651 0.7259; 0.1564 0.4058 0.7343; 0.0038 0.5022 0.9650; 0.1590 0.7576 0.9610; 0.0034 0.6701 0.2230; 0.1625 0.9227 0.2254; 0.9971 0.5021 0.4841; 0.1564 0.7537 0.4878; 0.9972 0.6662 0.7259; 0.1589 0.9235 0.7225; 0.3275 0.9995 0.9743; 0.4985 0.2473 0.9764; 0.3298 0.1705 0.2196; 0.5000 0.4078 0.2187; 0.5042 0.2463 0.4723; 0.3280 0.1649 0.7289; 0.3305 0.4932 0.9681; 0.5007 0.7524 0.9541; 0.4982 0.9255 0.2258; 0.5080 0.7540 0.4953; 0.5033 0.9243 0.7229; 0.8344 0.2512 0.9632; 0.6667 0.1645 0.2245; 0.6734 0.9981 0.4747; 0.8328 0.2464 0.4850; 0.6681 0.1618 0.7244; 0.8403 0.4171 0.7255; 0.6691 0.5018 0.9591; 0.8425 0.7496 0.9646; 0.8388 0.9197 0.2229; 0.6730 0.5016 0.4918; 0.8400 0.7542 0.4848; 0.6787 0.6731 0.7250; 0.8383 0.9181 0.7260", "Ca": "0.3317 0.0070 0.4748; 0.5114 0.4045 0.7305; 0.3303 0.6708 0.7270; 0.6684 0.9999 0.9747", "Hf": "0.3280 0.6689 0.2206; 0.3281 0.4854 0.4822; 0.8370 0.4136 0.2240; 0.6695 0.6726 0.2250", "N": "0.9993 0.0038 0.2243; 0.1585 0.2482 0.2171; 0.9966 0.1649 0.4764; 0.1442 0.4088 0.4699; 0.9969 0.0050 0.7252; 0.1598 0.2451 0.7315; 0.9948 0.1662 0.9729; 0.1626 0.4132 0.9773; 0.0109 0.5077 0.2229; 0.1563 0.7588 0.2213; 0.9989 0.6631 0.4769; 0.1445 0.9096 0.4713; 0.0017 0.4996 0.7276; 0.1421 0.7634 0.7289; 0.0015 0.6634 0.9732; 0.1630 0.9193 0.9785; 0.3298 0.0048 0.2128; 0.5005 0.2449 0.2235; 0.3287 0.1989 0.4704; 0.5180 0.4127 0.4624; 0.3271 0.9996 0.7384; 0.4991 0.2200 0.7256; 0.3298 0.1697 0.9792; 0.5006 0.4185 0.9881; 0.3295 0.4858 0.2235; 0.4987 0.7627 0.2262; 0.3321 0.6705 0.4689; 0.5184 0.9099 0.4757; 0.3137 0.4826 0.7202; 0.5246 0.7598 0.7249; 0.3318 0.6622 0.9801; 0.4789 0.9074 0.9742; 0.6702 0.9997 0.2374; 0.8351 0.2404 0.2284; 0.6698 0.1666 0.4719; 0.8350 0.4165 0.4780; 0.6752 0.9999 0.7115; 0.8330 0.2528 0.7211; 0.6694 0.1895 0.9777; 0.8385 0.4184 0.9725; 0.6587 0.4964 0.2223; 0.8467 0.7553 0.2286; 0.6726 0.6658 0.4768; 0.8367 0.9152 0.4738; 0.6927 0.5133 0.7291; 0.8388 0.7525 0.7217; 0.6712 0.6693 0.9737; 0.8565 0.9048 0.9760"}}, "run_times": ["one route's r²SCAN+rVV10 relaxations and elastic bands in our DFT code, with starts and steps from PET-MAD (96 atoms): 644 s on 8 vCPUs (AMD EPYC 9755).", "a search for paths with PET-MAD, and its r²SCAN+rVV10 saddles in our DFT code, 2 runs (96 atoms): 2,558 to 7,573 s each on 16 vCPUs (AMD EPYC 9755, Intel Xeon 6975P-C).", "r²SCAN+rVV10 single points in our DFT code, with a search for lower electronic states and Bader charges (96 atoms): 430 s on 8 vCPUs (AMD EPYC 9755).", "the phases, bands and saddle relaxed again in r²SCAN, in our DFT code, with steps from PET-MAD (96 atoms): 389 s on 8 vCPUs (AMD EPYC 9755).", "r²SCAN single points in our DFT code, with a search for lower electronic states (96 atoms): 175 s on 8 vCPUs (AMD EPYC 9755).", "the phases, bands and saddle relaxed again in PBEsol, in our DFT code, with steps from PET-MAD (96 atoms): 291 s on 8 vCPUs (AMD EPYC 9755).", "PBEsol single points in our DFT code, with a search for lower electronic states (96 atoms): 56 s on 8 vCPUs (AMD EPYC 9755).", "the phases, bands and saddle relaxed again in LDA, in our DFT code, with steps from PET-MAD (96 atoms): 307 s on 8 vCPUs (AMD EPYC 9755).", "LDA single points in our DFT code, with a search for lower electronic states (96 atoms): 43 s on 8 vCPUs (AMD EPYC 9755).", "HSE06 single points in our DFT code, with a search for lower electronic states (96 atoms): 27 s on one H100.", "r²SCAN+rVV10 single points in our DFT code, with a search for lower electronic states and Berry phases (96 atoms): 427 s on 8 vCPUs (AMD EPYC 9755).", "r²SCAN single points in our DFT code, with a search for lower electronic states and Berry phases (96 atoms): 338 s on 8 vCPUs (AMD EPYC 9755).", "PBEsol single points in our DFT code, with a search for lower electronic states and Berry phases (96 atoms): 98 s on 8 vCPUs (AMD EPYC 9755).", "LDA single points in our DFT code, with a search for lower electronic states and Berry phases (96 atoms): 84 s on 8 vCPUs (AMD EPYC 9755)."]}